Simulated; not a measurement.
{"formula": "MgNbNi4", "space_group": "F-43m", "property": "plasma frequency and Fermi velocity", "method": {"name": "r²SCAN", "program": "The DFT code and BoltzTraP2 26.3.1", "known_error": "In our tests on 28 metals, its plasma frequencies missed the measured ones by 13% in the median and were mostly too high, most of all in the magnets Fe and FeSn, at 1.7 and 2.6 times the measured."}, "notes": ["BoltzTraP2 interpolated the bands from 220 irreducible k-points. The sums over the Fermi surface are at 300 K, without spin–orbit coupling. The plasma frequency is Drude's, unscreened. All electrons are taken to have one mean free path λ, which isn't calculated. Correlations that make electrons heavier are left out.", "These are the figures of the magnetic order that is given, and can change much with that order."], "caution": "The crystal's structure or ground state is in some doubt; see the notes after the results.", "structure": {"cell": {"a": 6.707}, "sites": [["Mg", "4a", 0, 0, 0], ["Nb", "4c", 0.25, 0.25, 0.25], ["Ni", "16e", 0.6252, 0.6252, 0.6252]], "relaxed_in": "r²SCAN", "starting_structure": "a calculated one from the Alexandria database"}, "values": {"plasma_frequency_eV": 3.22, "rms_fermi_velocity_1e5_m_per_s": 2.49, "resistivity_times_mean_free_path_1e-16_ohm_m2": 12.4, "spin_polarisation_of_current_percent": 26}, "ground_state": {"method": "r²SCAN", "program": "dft", "energy_above_hull_meV_per_atom": 51, "magnetic_order": "ferromagnetic", "kind_of_order_is_decided_in_this_method": false}, "notes_on_the_results": {"notes": ["The mean plasma frequency is 2.56 eV for the majority spin and 1.96 eV for the minority spin, which add in squares. In these sums the two spins have 0.51 and 0.29 states per eV and atom, with root-mean-square velocities of 2.48 and 2.51 × 10⁵ m/s. With one relaxation time, the current's spin polarisation is 26%, in favour of the majority spin.", "The remaining notes are on the crystal's structure and ground state.", "The magnetic order is undecided, since the lowest states are too close to rank with confidence. DFT often gives a metal weak moments that the real one lacks, so this one's may not be real."]}, "run_times": {"this_property": ["r²SCAN single point with band energies, 2 runs (6 atoms, 11×11×11 k-mesh, spin-polarised): 29 s (bands at 45 k-points) and 35 s (bands at 104 k-points) on 4 vCPUs (Intel Xeon).", "r²SCAN single point with band energies, 3 runs (6 atoms, 11×11×11 k-mesh, spin-polarised): from 12 s (bands at 220 k-points) to 20 s (bands at 320 k-points) on 16 vCPUs, summing to 45 s.", "BoltzTraP2, band interpolation and Boltzmann transport, 3 runs (6 atoms): from 7 s (11 bands, 45 irreducible k-points) to 8 s (12 bands, 220 irreducible k-points) on 4 vCPUs (AMD EPYC), summing to 23 s.", "Together these used 18 vCPU-minutes."]}}